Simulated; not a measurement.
{"formula": "Sr2InGa2", "space_group": "C2/m", "property": "electric field gradients and quadrupole couplings", "method": {"name": "r²SCAN", "program": "dft", "known_error": "In our tests on 74 crystals, 83 quadrupole couplings of various elements lay typically 10% from the measured ones, and within 25% four times in five, though small ones can be far off."}, "notes": ["The gradients are for atoms at rest. Vzz is the tensor's principal value of largest size. A coupling is the size of eQVzz/h, for the isotope's tabulated quadrupole moment Q (Stone, IAEA, INDC(NDS)-0833, 2021). A site's number counts its element's sites in the structure's order.", "Spin–orbit coupling is left out, which can move the gradients at and beside In. In our tests it moved some heavy elements' by next to nothing, and Bi's in Bi₂Se₃ by over half."], "caution": "Some of these results are doubtful; see the notes after them.", "values": {"sites": {"Sr1": {"Vzz_1e21_V_per_m2": 3.83, "asymmetry": 0.03, "isotope": "87Sr", "quadrupole_coupling_size_MHz": 28.2, "highest_NQR_line_MHz": 4.71}, "Sr2": {"Vzz_1e21_V_per_m2": -1.56, "asymmetry": 0.55, "isotope": "87Sr", "quadrupole_coupling_size_MHz": 11.5, "highest_NQR_line_MHz": 1.87}, "In": {"Vzz_1e21_V_per_m2": 3.25, "asymmetry": 0.84, "isotope": "115In", "quadrupole_coupling_size_MHz": 60.8, "highest_NQR_line_MHz": 9.52}, "Ga1": {"Vzz_1e21_V_per_m2": 2.56, "asymmetry": 0.08, "Vzz_axis": "at 29° to its shortest bond (to Ga)", "isotope": "69Ga", "quadrupole_coupling_size_MHz": 10.6, "highest_NQR_line_MHz": 5.29}, "Ga2": {"Vzz_1e21_V_per_m2": 4.49, "asymmetry": 0.82, "Vzz_axis": "towards a neighbouring In", "isotope": "69Ga", "quadrupole_coupling_size_MHz": 18.6, "highest_NQR_line_MHz": 10.3}}}, "structure": {"cell": {"a": 11.665, "b": 4.756, "c": 11.616, "beta": 118.5}, "sites": [["Sr", "4i", 0.0058, 0, 0.3262], ["Sr", "4i", 0.1892, 0, 0.1061], ["In", "4i", 0.2793, 0, 0.65], ["Ga", "4i", 0.3682, 0, 0.4504], ["Ga", "4i", 0.4819, 0, 0.1042]], "relaxed_in": "r²SCAN", "starting_structure": "a calculated one from the Alexandria database"}, "ground_state": {"method": "r²SCAN", "program": "dft", "energy_above_hull_meV_per_atom": 54, "magnetic_order": "none"}, "notes_on_the_results": {"notes": ["By Löwdin's projections, Ga1's p orbital along the axis of Vzz holds 0.68 electrons, and the two across it 0.77 each on average; Ga2's p orbital along the axis of Vzz holds 0.70 electrons, and the two across it 0.84 each on average. These counts move charge from anions to cations, so they compare only between sites with like neighbours, and to about 0.03 electron. In our tests an imbalance of under 0.2 electron followed the gradient poorly.", "At Sr1, Sr2 and In, a coarser mesh of k-points may change the gradient by up to a quarter, or by 0.04 × 10²¹ V/m² where it is small.", "Where the asymmetry is near 1, Vzz's sign and axis say little."]}, "run_times": {"this_property": ["r²SCAN single point with electric field gradients, 2 runs (10 atoms): 25 s (800 k-points) and 38 s (1,512 k-points) on 16 vCPUs (AMD EPYC).", "r²SCAN single point (10 atoms, 450 k-points): 20 s on 16 vCPUs (AMD EPYC).", "Together these used 22 vCPU-minutes."]}}